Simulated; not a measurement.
{"formula": "V4AuC2Sb", "space_group": "P-6m2", "property": "magnetic moments under pressure", "method": {"name": "r²SCAN, from cells of slightly less and more volume with the shape and atoms relaxed, at 0 K", "program": "dft", "known_error": "In our tests of r²SCAN on three strongly magnetic metals, the net moment's fall with pressure was within 12% of the measured one in two of them, but three times too small in YFe₂, and in 29 crystals whose d ln m/d ln V was 1 or more, another meta-GGA found no magnetic order in half, and typically differed by a factor of two in the rest."}, "notes": ["The values leave out spin–orbit coupling."], "caution": "The crystal's structure or ground state is in some doubt; see the notes after the results.", "structure": {"cell": {"a": 3.077, "c": 12.682}, "sites": [["V", "2g", 0, 0, 0.3289], ["V", "2h", "1/3", "2/3", 0.1714], ["Au", "1a", 0, 0, 0], ["C", "2i", "2/3", "1/3", 0.2491], ["Sb", "1d", "1/3", "2/3", 0.5]], "relaxed_in": "r²SCAN", "starting_structure": "a calculated one from the Open Quantum Materials Database"}, "values": {"log_moment_slope_with_log_volume": 14.2, "hydrostatic_bulk_modulus_GPa": 164}, "ground_state": {"method": "r²SCAN", "program": "dft", "energy_above_hull_meV_per_atom": 111, "magnetic_order": "ferromagnetic", "kind_of_order_is_decided_in_this_method": false}, "notes_on_the_results": {"notes": ["With 2% less and more volume (steps of 0.02 in ln V), and the shape and atoms relaxed, in the same magnetic order, the pressure changes by +3.54 and −3.03 GPa, which is a bulk modulus of 164 GPa. Each 1% of volume changes a by 0.28% and c by 0.44%.", "The integral of the spin density's size, which is 0.18 μB per atom, changes by −25.88% when squeezed and by +30.89% when stretched, so d ln m/d ln V is 14.19. The net moment changes by −0.100 and +0.124 μB per formula unit.", "The remaining notes are on the crystal's structure and ground state.", "The magnetic order is undecided, since the lowest states are too close to rank with confidence. DFT often gives a metal weak moments that the real one lacks, so this one's may not be real."]}, "run_times": {"this_property": ["r²SCAN relaxation in a fixed cell, 7 runs (8 atoms, 1,024 k-points, spin-polarised): from 33 s to 64 s (both of those: 3 steps) on 16 vCPUs (Intel Xeon), summing to 5.6 min."]}}